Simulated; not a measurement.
{"material": "amorphous SiO₂/largely crystalline HfO₂ with an oxide layer of 50% Al and 50% Mg", "family": "dipole layers between amorphous silica and largely crystalline hafnia", "design": {"dopant": "Al", "codopant": "Mg", "share": 50}, "added_cations_1e14_per_cm2": {"Al": 3.63, "Mg": 3.63}, "method": "Learned potentials made this structure. NEP89 quenched the two films, and PET-MAD relaxed them, and then, with every mass set to 25 u, melted the middle of the stack at 5000 K, held it at 3200 K for 4.5 ps, cooled it to 1400 K in 9 ps and then to 100 K, and relaxed it. r²SCAN at 500 eV (PAW, Γ point, dipole correction) then relaxed it for up to 12 steps, towards 0.12 eV/Å. Atoms tagged 0 stayed where the potentials put them, and those tagged 2 moved as one body. The undoped stacks' and crystalline oxides' values were calculated beforehand in the DFT code, with the same PAW files. A threshold shift is the vacuum step of a blank, which is the same stack with a layer of HfO₂, less this stack's.", "check_against_measurements": "This method missed its check: for six elements, differences between mean shifts were 0.32 V off, where 0.25 was allowed and predicting no change gives 0.44. That supports a large change's direction, and not its size. The other quantities are unchecked. Measured with Al alone, in other stacks: +40 mV for each 10¹⁴/cm² (Suarez-Segovia et al., IEEE Electron Device Letters), and +0.12 V for 0.56 nm of its oxide (Zheng et al., IEEE Transactions on Electron Devices, 2022).", "limits": "There is no silicon channel, gate metal or fixed charge, and the layer was put at the interface by hand. The potentials have no explicit long-range electrostatics. PET-MAD's energies favour large dipoles more than r²SCAN's do, so it probably exaggerates differences between layers. The slab's free faces can set its gap. The melt's height is fixed by an assumed volume for each oxide, which the added thickness mostly repeats.", "note": "This is one small glass. Its step scatters from glass to glass by 0.6 to 1.2 V, depending on the layer, so only the mean of many is a prediction. A state's shares are as the DFT code divides it among the atoms, and another division would give other shares.", "zero_of_the_shifts": "The blank only adds HfO₂ to HfO₂, which should shift nothing, yet its vacuum step lies 0.26 ± 0.05 V from that of the stack with no layer, for an unknown cause. So the zero of these shifts is unsure by about that much, and those from the blank were mostly more negative than the measured ones.", "threshold_shift_of_all_cells_V": {"mean": -0.264, "standard_error": 0.083, "cells": 128, "mean_from_the_stack_with_no_layer": 0.0}, "r2SCAN": {"vacuum_step_hafnia_less_silica_eV": -0.021, "slab_gap_eV": 3.92, "highest_filled_state_shares": {"O": 0.96, "Si": 0.0, "Hf": 0.04, "Mg": 0.0, "Al": 0.0}, "lowest_empty_state_shares": {"O": 0.66, "Si": 0.21, "Hf": 0.06, "Mg": 0.06, "Al": 0.01}, "threshold_shift_V": -1.675, "largest_force_left_eV_per_angstrom": 0.068, "dopants": {"Al": {"effective_coordination_number": 4.14, "oxygen_bond_angstrom": 1.776, "share_of_its_oxygens_on_Si": 0.13, "share_of_its_oxygens_on_Hf": 0.8}, "Mg": {"effective_coordination_number": 4.0, "oxygen_bond_angstrom": 2.03, "share_of_its_oxygens_on_Si": 0.5, "share_of_its_oxygens_on_Hf": 0.64}}, "Si_O_Si_bridges": 44, "oxygens_on_one_Si": 8, "O_O_bonds": 0}, "structure_from_the_learned_potentials": {"cell_angstrom": [10.5, 10.5, 28.0], "elements": "O O O O O Si Si O O O O O O O Si O O Si O O O Si Si Si Si O O Si O O O Si O Si O O O O O O O Si O O O Si O Si O O Si Si O O Si O Si O O Si Si O O O Si O Si O O Si O Si O O O O Hf Hf O Hf Hf O O O O O O O O Hf O O Hf Hf O Hf O Hf Hf O O O Hf O Hf Hf O Hf O Hf O O O O Hf O Hf Hf O Hf O Hf O Hf O O O O O O O O O O O O O O O Hf Hf Hf O O Mg Al O O Al Al O O O O O O Al O O Mg Mg Mg", "tags": "000100001100000111100001011101001111100100100110101111101101001110011110211212212211111222212122211111211222112122121222111211122212112221212112111111111111111111", "positions_angstrom": [[8.595, 2.858, 5.06], [7.49, 2.323, 7.371], [4.572, 2.184, 7.655], [3.929, 8.669, 14.153], [8.938, 7.068, 8.312], [7.246, 3.088, 5.962], [4.482, 1.883, 6.066], [7.182, 4.684, 6.244], [1.34, 1.33, 14.682], [5.284, 9.443, 9.435], [0.291, 10.341, 7.725], [3.583, 8.041, 5.608], [9.866, 8.601, 6.019], [5.073, 6.066, 6.173], [10.054, 2.414, 5.663], [9.413, 3.852, 11.992], [2.776, 7.02, 12.313], [3.909, 2.749, 9.078], [2.491, 2.051, 9.616], [5.875, 2.416, 5.382], [7.478, 7.368, 6.21], [3.532, 6.531, 6.212], [8.811, 2.454, 8.293], [5.48, 8.281, 13.675], [6.568, 6.095, 6.747], [9.029, 3.741, 9.232], [3.028, 10.184, 10.393], [4.259, 2.163, 13.214], [2.935, 6.519, 7.733], [3.651, 4.36, 9.277], [10.207, 0.818, 5.325], [3.209, 9.513, 6.196], [2.095, 6.677, 14.676], [0.082, 9.55, 11.452], [5.011, 2.073, 10.089], [9.611, 9.436, 12.719], [8.978, 1.149, 9.196], [2.65, 5.409, 5.399], [6.499, 6.269, 8.368], [7.276, 2.945, 10.875], [4.184, 0.282, 5.821], [2.167, 3.931, 5.94], [1.587, 5.933, 9.947], [8.343, 9.506, 7.837], [10.048, 2.59, 7.273], [7.714, 6.722, 9.378], [3.043, 1.732, 12.199], [9.527, 10.202, 8.735], [7.988, 5.61, 10.53], [0.786, 3.398, 5.236], [2.507, 7.866, 13.712], [2.365, 1.047, 10.894], [9.704, 9.454, 10.104], [3.391, 7.741, 9.92], [2.174, 7.22, 10.834], [2.064, 4.099, 7.574], [3.694, 9.192, 9.31], [0.844, 0.598, 11.423], [1.741, 9.798, 5.601], [8.465, 4.05, 10.718], [8.673, 8.107, 7.043], [3.147, 9.31, 7.798], [1.034, 8.299, 11.104], [5.649, 8.74, 12.093], [6.286, 9.192, 10.675], [3.262, 2.797, 5.535], [2.335, 5.307, 8.645], [7.326, 8.065, 10.213], [6.942, 0.207, 11.028], [6.239, 1.758, 11.062], [9.183, 1.124, 13.824], [0.245, 10.005, 6.135], [3.961, 2.696, 22.873], [7.981, 2.31, 18.707], [5.708, 1.707, 12.582], [1.519, 2.695, 22.934], [3.18, 1.041, 18.771], [2.668, 4.445, 22.508], [9.168, 7.944, 20.919], [1.151, 8.691, 17.909], [0.08, 6.194, 21.409], [9.209, 9.7, 22.869], [5.243, 6.342, 19.161], [5.05, 2.371, 19.061], [3.855, 0.624, 16.981], [5.271, 9.924, 19.322], [9.853, 6.168, 14.626], [9.208, 2.699, 22.872], [6.767, 2.697, 22.926], [2.667, 0.945, 22.507], [6.448, 0.947, 21.108], [1.843, 4.522, 16.102], [7.914, 4.446, 22.5], [4.906, 4.329, 18.175], [1.519, 9.693, 22.932], [0.082, 2.696, 21.403], [9.171, 0.953, 20.916], [0.784, 2.672, 16.146], [6.587, 0.921, 18.689], [2.738, 9.607, 18.893], [0.254, 3.771, 14.297], [1.643, 1.828, 17.846], [2.668, 7.944, 22.509], [6.414, 0.697, 16.635], [1.405, 5.435, 17.887], [5.33, 6.197, 21.399], [6.444, 4.447, 21.109], [7.915, 7.946, 22.501], [2.579, 7.183, 18.147], [7.283, 9.262, 16.478], [3.92, 0.947, 20.922], [5.748, 8.244, 17.388], [6.768, 6.197, 22.925], [3.961, 9.699, 22.879], [9.717, 1.041, 18.537], [3.919, 7.951, 20.922], [4.254, 8.137, 18.811], [7.917, 0.947, 22.499], [1.196, 0.946, 21.118], [0.083, 9.694, 21.402], [10.456, 5.772, 19.265], [9.007, 4.273, 18.83], [0.29, 7.078, 16.999], [5.33, 2.696, 21.4], [5.074, 3.27, 16.386], [1.543, 9.18, 13.728], [10.15, 4.146, 17.193], [1.194, 4.447, 21.122], [1.521, 6.194, 22.94], [3.964, 6.197, 22.876], [10.357, 2.739, 19.389], [6.769, 9.698, 22.927], [9.159, 9.003, 15.595], [5.263, 5.708, 16.653], [9.166, 4.453, 20.917], [3.917, 4.451, 20.919], [9.209, 6.196, 22.88], [7.217, 5.007, 18.292], [1.196, 7.941, 21.12], [10.465, 10.289, 14.68], [5.33, 9.698, 21.403], [5.453, 4.862, 14.795], [9.879, 1.205, 16.555], [6.446, 7.948, 21.11], [8.945, 4.617, 13.829], [4.994, 1.574, 16.065], [6.587, 9.274, 14.423], [0.069, 9.816, 19.173], [9.433, 7.235, 15.918], [6.51, 6.526, 17.621], [7.884, 7.217, 16.737], [4.25, 3.703, 13.613], [3.02, 4.417, 18.431], [7.192, 4.323, 14.432], [5.643, 6.721, 13.935], [4.239, 1.196, 14.519], [0.955, 5.36, 14.81], [1.354, 9.661, 16.278], [8.05, 10.113, 18.209], [7.839, 10.402, 13.095], [10.443, 2.357, 12.982], [2.842, 10.427, 15.191]]}, "structure_after_r2SCAN": {"cell_angstrom": [10.5, 10.5, 28.0], "elements": "O O O O O Si Si O O O O O O O Si O O Si O O O Si Si Si Si O O Si O O O Si O Si O O O O O O O Si O O O Si O Si O O Si Si O O Si O Si O O Si Si O O O Si O Si O O Si O Si O O O O Hf Hf O Hf Hf O O O O O O O O Hf O O Hf Hf O Hf O Hf Hf O O O Hf O Hf Hf O Hf O Hf O O O O Hf O Hf Hf O Hf O Hf O Hf O O O O O O O O O O O O O O O Hf Hf Hf O O Mg Al O O Al Al O O O O O O Al O O Mg Mg Mg", "tags": "000100001100000111100001011101001111100100100110101111101101001110011110211212212211111222212122211111211222112122121222111211122212112221212112111111111111111111", "positions_angstrom": [[8.595, 2.858, 5.06], [7.49, 2.323, 7.371], [4.572, 2.184, 7.655], [3.93, 8.593, 14.128], [8.938, 7.068, 8.312], [7.246, 3.088, 5.962], [4.482, 1.883, 6.066], [7.182, 4.684, 6.244], [1.318, 1.279, 14.599], [5.319, 9.412, 9.356], [0.291, 10.341, 7.725], [3.583, 8.041, 5.608], [9.866, 8.601, 6.019], [5.073, 6.066, 6.173], [10.054, 2.414, 5.663], [9.41, 3.811, 11.953], [2.794, 6.986, 12.276], [3.899, 2.743, 9.073], [2.479, 2.027, 9.57], [5.875, 2.416, 5.382], [7.478, 7.368, 6.21], [3.532, 6.531, 6.212], [8.811, 2.454, 8.293], [5.467, 8.221, 13.603], [6.568, 6.095, 6.747], [9.029, 3.751, 9.21], [3.092, 10.178, 10.382], [4.234, 2.146, 13.166], [2.935, 6.519, 7.733], [3.645, 4.354, 9.281], [10.207, 0.818, 5.325], [3.209, 9.513, 6.196], [2.035, 6.641, 14.611], [0.104, 9.516, 11.425], [4.999, 2.059, 10.069], [9.628, 9.366, 12.68], [8.982, 1.15, 9.193], [2.65, 5.409, 5.399], [6.499, 6.269, 8.368], [7.266, 2.933, 10.817], [4.184, 0.282, 5.821], [2.167, 3.931, 5.94], [1.584, 5.927, 9.933], [8.343, 9.506, 7.837], [10.048, 2.59, 7.273], [7.715, 6.719, 9.38], [3.027, 1.725, 12.145], [9.527, 10.202, 8.735], [7.985, 5.599, 10.519], [0.786, 3.398, 5.236], [2.5, 7.827, 13.672], [2.37, 1.022, 10.851], [9.699, 9.437, 10.09], [3.428, 7.721, 9.898], [2.204, 7.206, 10.807], [2.064, 4.099, 7.574], [3.724, 9.175, 9.296], [0.855, 0.558, 11.363], [1.741, 9.798, 5.601], [8.457, 4.039, 10.698], [8.673, 8.107, 7.043], [3.147, 9.31, 7.798], [1.073, 8.3, 11.024], [5.581, 8.719, 12.021], [6.276, 9.18, 10.637], [3.262, 2.797, 5.535], [2.335, 5.307, 8.645], [7.34, 8.059, 10.214], [6.92, 0.192, 10.993], [6.233, 1.748, 11.034], [9.171, 1.068, 13.752], [0.245, 10.005, 6.135], [3.916, 2.577, 22.781], [7.946, 2.211, 18.626], [5.695, 1.723, 12.542], [1.475, 2.576, 22.842], [3.16, 0.942, 18.686], [2.624, 4.326, 22.416], [9.124, 7.825, 20.827], [1.124, 8.597, 17.824], [0.036, 6.075, 21.317], [9.165, 9.581, 22.777], [5.204, 6.233, 19.069], [5.012, 2.259, 18.955], [3.813, 0.549, 16.879], [5.233, 9.814, 19.231], [9.808, 6.11, 14.541], [9.164, 2.58, 22.78], [6.723, 2.578, 22.834], [2.623, 0.826, 22.415], [6.404, 0.828, 21.016], [1.814, 4.467, 16.032], [7.87, 4.327, 22.408], [4.891, 4.234, 18.083], [1.475, 9.574, 22.84], [0.038, 2.577, 21.311], [9.127, 0.834, 20.824], [0.763, 2.607, 16.093], [6.56, 0.814, 18.636], [2.714, 9.508, 18.782], [0.226, 3.717, 14.248], [1.626, 1.741, 17.765], [2.623, 7.824, 22.417], [6.377, 0.598, 16.57], [1.385, 5.342, 17.831], [5.286, 6.078, 21.307], [6.4, 4.328, 21.017], [7.871, 7.827, 22.409], [2.536, 7.08, 18.078], [7.247, 9.171, 16.418], [3.876, 0.828, 20.83], [5.72, 8.148, 17.308], [6.724, 6.078, 22.833], [3.917, 9.58, 22.787], [9.677, 0.935, 18.453], [3.875, 7.832, 20.83], [4.218, 8.027, 18.73], [7.873, 0.828, 22.407], [1.152, 0.827, 21.026], [0.039, 9.575, 21.31], [10.415, 5.664, 19.181], [8.965, 4.165, 18.742], [0.257, 6.987, 16.912], [5.286, 2.577, 21.308], [5.051, 3.19, 16.288], [1.563, 9.158, 13.644], [10.111, 4.049, 17.106], [1.15, 4.328, 21.03], [1.477, 6.075, 22.848], [3.919, 6.078, 22.784], [10.32, 2.63, 19.29], [6.724, 9.578, 22.835], [9.128, 8.932, 15.528], [5.232, 5.639, 16.562], [9.121, 4.334, 20.825], [3.873, 4.332, 20.827], [9.165, 6.077, 22.788], [7.174, 4.904, 18.2], [1.152, 7.822, 21.028], [10.448, 10.239, 14.646], [5.285, 9.579, 21.311], [5.43, 4.806, 14.721], [9.864, 1.117, 16.466], [6.402, 7.829, 21.018], [8.913, 4.531, 13.804], [4.979, 1.492, 15.996], [6.583, 9.198, 14.339], [0.036, 9.709, 19.074], [9.397, 7.166, 15.842], [6.483, 6.436, 17.539], [7.849, 7.126, 16.647], [4.187, 3.688, 13.541], [3.003, 4.32, 18.34], [7.149, 4.22, 14.36], [5.647, 6.658, 13.821], [4.219, 1.15, 14.442], [0.907, 5.317, 14.765], [1.341, 9.575, 16.199], [8.02, 10.013, 18.132], [7.851, 10.318, 13.073], [10.452, 2.301, 12.948], [2.818, 10.39, 15.124]]}, "run_times": ["melt and quench of 2 cells with the learned potential PET-MAD, 64 runs (162 atoms): 2,383 to 5,736 s each on 4 vCPUs (AMD EPYC, Intel Xeon).", "r²SCAN relaxation, 128 runs (162 atoms): 90 to 1,083 s each on 16 vCPUs (AMD EPYC, Intel Xeon).", "HSE06 single point, 4 runs (162 atoms): 473 to 665 s each on 16 vCPUs (AMD EPYC, Intel Xeon)."]}